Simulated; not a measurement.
{"formula": "Al2CS", "space_group": "P-4m2", "property": "point defect", "of": {"defect": "N on S's site"}, "method": {"name": "r²SCAN supercell at one k-point, searched from several starting structures in PBEsol, corrected for its size, and set against HSE06's band edges", "program": "VASP 6.6.1, with our DFT code for the band edges and the permittivity, and pydefect 0.10.1 for the correction", "known_error": "Twenty-four acceptors' levels were 0.26 eV from measured ones on average, and mostly too deep, and localised holes were up to 0.8 eV too deep; formation energies were 0.5 eV off for Schottky and Frenkel pairs, nearly all in halides, and a like calculation of neutral oxygen vacancies was 0.8 eV off."}, "notes": ["Charges from +1 to −1 were calculated, in a supercell of 64 atoms whose images lie 10.3 Å apart. There, at one mean-value k-point, away from Γ, VASP relaxed ten defect structures with PBEsol, and then, with r²SCAN, the best at each charge that the defect held. A relaxation stops, often at its first step in the second functional, once it is predicted to gain under 4 meV more in the first or 8 meV in the second, and that gain is counted. One that runs out of steps may have up to 50 meV left. The size correction (after Kumagai and Oba) uses a static permittivity of 9.4 to 11.0 by axis.", "Aligned by the mean electrostatic potential, HSE06's valence-band top lies 0.46 eV below r²SCAN's, and its conduction-band bottom 0.08 eV below r²SCAN's, whose gap is 0.80 eV with the supercell's settings. Unless it is said below, a deep level stays put while those edges move, so its depth changes by that edge's shift.", "N₂ is taken as no richer than at 1000 K and 1 bar, and all else is at 0 K.", "Only the nearest neighbours are listed, so longer bonds may be left out."], "caution": "Some of these results are doubtful; see the notes after them.", "structure": {"cell": {"a": 3.443, "c": 5.131}, "sites": [["Al", "2g", 0, 0.5, 0.1885], ["C", "1a", 0, 0, 0], ["S", "1c", 0.5, 0.5, 0.5]], "relaxed_in": "r²SCAN", "starting_structure": "a calculated one from the Open Quantum Materials Database"}, "values": {"host_band_gap_eV": 1.19, "stable_charges": [0, -1], "further_charges_may_be_stable": true, "transition_levels": [{"charges": "0/-1", "above_valence_band_eV": 0.36, "below_conduction_band_eV": 0.83}], "formation_energy_with_fermi_level_at_valence_band_top_eV": {"0": 2.77, "-1": 3.13}, "formation_energy_with_fermi_level_in_mid_gap_eV": 2.54, "growth_for_these_energies": {"favours_the_defect": "most", "chemical_potentials_from_elements_at_0_K_eV": {"N": -2.88, "S": -2.01}, "in_equilibrium_with": ["the phases into which the crystal would decompose, in its place", "elemental C", "solid Al₄CS₄ from our own calculations", "solid AlN from the Materials Project"]}, "unpaired_electrons": {"0": 1, "-1": 0}}, "ground_state": {"method": "r²SCAN", "program": "our DFT code", "energy_above_hull_meV_per_atom": 48, "magnetic_order": "none"}, "notes_on_the_results": {"notes": ["At the level (0/−1) the hole is localised on and around one C (one with 4 Al neighbours), though it is at the point of spreading. Its energy is taken from the orbital that it empties, in the distorted cell with that orbital filled, since r²SCAN would spread it out, and moves with the valence-band top from r²SCAN to HSE06. In our tests holes that spread this far over their neighbours came out 0.2 to 0.3 eV too deep in a cell of the usual size. It isn't known whether the defect can turn positive, since no starting structure put a second hole into the first one's distortion.", "At a charge of −1, it has 4 Al at 1.99 Å, where S had 4 Al at 2.35 Å. At a charge of 0 the defect has the localised hole. 30% of its orbital is on one C, with 41% in all on three more C, up to 6.9 Å away. The first C's 4 bonds to Al, of 1.97 to 2.04 Å, lengthen by between 0.02 and 0.26 Å.", "These energies put the crystal 25 meV per atom above its competing phases of other formulas, which is within the functional's error, so it is taken as level with them, which narrows the chemical potentials' range or fixes them.", "The following capture's numbers are only for information, and aren't settled, since the carrier is loosely trapped, and in GaN such a one's emission came out 0.8 eV too low. At a charge of 0 the defect can capture an electron from the conduction-band bottom, which frees 0.83 eV. The atoms then move, by 1.4 amu^½ Å in mass-weighted distance, and give 0.69 eV to phonons, so the emission peaks at 0.14 eV. Of that relaxation, 0.11 eV is the correction for the cell's size, mostly for the ions' polarisation beyond it. The motion and its forces are only those within the cell. By the forces that set off that motion, the phonons' mean energy is 55 meV, and so the Huang–Rhys factor is 13. That makes the band 0.46 eV wide at half its height in the cold, and 0.52 eV at 300 K. The two states' parabolas cross 0.01 eV up, which is the classical barrier to capture without light. Any error in HSE06's gap passes into these energies.", "With the Fermi level at the valence-band top, the formation energy is 4.22 eV at a charge of +1. By these runs that charge is never stable, and in a larger cell the defect may not keep it.", "The remaining notes are on the crystal's structure and ground state.", "The crystal lies 48 meV per atom above another structure of this formula, one from OQMD in space group I-42d.", "At its size, the gap in r²SCAN is typically 20 to 40% too narrow, by our tests, and can be under half the real one."]}, "run_times": {"this_property": ["Our DFT code, r²SCAN single point (4 atoms, 150 k-points): 5 s on 4 vCPUs (Intel Xeon).", "Our DFT code, HSE06 single point with band energies (4 atoms, 256 k-points, bands at 1 k-point): 13 s on 16 vCPUs (Intel Xeon).", "Our DFT code, r²SCAN single point with band energies (4 atoms, 432 k-points, bands at 4 k-points): 8 s on 4 vCPUs (Intel Xeon).", "Our DFT code, r²SCAN DFPT Γ-point phonons, permittivity and Born charges with their ground state (4 atoms, 256 k-points, further k-points of its own for the field's response): 20 s on 4 vCPUs (AMD EPYC).", "pydefect, finite-size charge corrections, 12 runs: 2 to 3 s each on 4 vCPUs, summing to 27 s.", "Its runs, timed or not, include those on the perfect crystal, and any on an element, but not those behind its hull of competing phases."]}}